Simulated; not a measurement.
{"material": "amorphous Ta₀.₈Si₀.₂O₁.₄₆N₀.₆₃ on Si", "family": "amorphous insulators on silicon, germanium and other cubic channels", "design": {"channel": "Si", "host": "Ta", "guest": "Si", "share": 0.2, "nitrogen": 0.3}, "what": "band alignment of amorphous Ta₀.₈Si₀.₂O₁.₄₆N₀.₆₃ and Si(001), as the mean of 10 stacks", "method": "A stack is periodic, with two abrupt interfaces on Si(001), and has no native oxide, interlayer, hydrogen or fixed charge. The insulator has just enough extra anions to take the electrons of the faces' cut bonds. The insulator was melted and quenched between the faces by the learned potential PET-MAD, with every mass set to 25 u, under restraints that keep the channel whole, its back bonds free of anions, the anions apart and the film unpolarised. Then r²SCAN relaxed it for up to about eight steps at one k-point, with the channel's inner planes held, and lined up the two sides by the potentials at their atoms. The insulator's edges are medians over 6 cells of the glass alone, which PET-MAD quenched and r²SCAN relaxed. They are from PBE0 with 1/ε∞ of exact exchange, in one snapshot of PET-MAD's zero-point and 300 K vibrations. The channel's edges are HSE06's at r²SCAN's lattice, with the valence edge raised as spin–orbit coupling raises r²SCAN's. The code is our DFT code, but for the channel's lattice and spin–orbit shift and the glass's ε∞, which are VASP's. The optical permittivity is from r²SCAN in VASP.", "check_against_measurements": {"summary": "This method failed its check, against internal photoemission from one group on 12 channels and photoemission from seven groups on silicon. Between channels, a change in the insulator's conduction edge over the channel's valence edge was 0.68 eV off (root mean square), where 0.5 was allowed and predicting no change gives 0.70. A change of insulator was 0.69 eV off for electrons, against 0.64, and 0.87 for holes, against 0.92. Without silica, both were about twice as far off as predicting no change. Against internal photoemission, the conduction edges of insulators other than silica lay 0.5 eV too low on silicon, on average, and 0.5 eV too high on germanium. Barriers for holes were 0.7 eV too high on average, and Al₂O₃'s and HfO₂'s on silicon 0.9 to 2.3 eV too high. Nine of the alloy channels weren't compared, SiGe among them. The channel's gap, which the barrier for electrons subtracts, is unchecked, as are the density, the permittivity and the bonds.", "properties": {}}, "caveats": ["The potential feels no long-range field, and it sets where the ions near the interface end up, and so the interface's dipole. Melting eight pairs again in r²SCAN moved their mean barriers by up to 0.7 eV, and the standard errors leave that out.", "A stack has a gap if r²SCAN gives it over 0.3 eV at its one k-point. The others are averaged in, and the mean is unsound if they are the majority.", "By our own rule, a cell is partly crystallised if its cations' strongest Bragg peak is over half a perfect crystal's. Glassy ones have 0.15 to 0.4 of it, and some lie between.", "The hybrid's gaps of these glasses can miss those of real films by about 2 eV either way. Silica's is 9.9 eV against a measured 8.9 (Afanas'ev and Stesmans, 2000)."], "against_photoemission": "This very pair wasn't compared. In the check's Ta₂O₅ on Si, the barrier for holes is 0.53 eV above one group's measured value. Nitrogen moves the valence edge, and this design may miss by another amount.", "percent_of_stacks_with_a_gap": 70.0, "channel_gap_ev": 1.117, "values": {"electron_barrier_ev": 0.299, "hole_barrier_ev": 2.713, "insulator_gap_ev": 4.129, "density_g_cm3": 6.571, "optical_permittivity": 4.397}, "standard_errors_of_sampling": {"electron_barrier_ev": 0.136, "hole_barrier_ev": 0.101, "insulator_gap_ev": 0.098, "density_g_cm3": 0.089, "optical_permittivity": 0.069}, "standard_deviation_between_stacks_ev": 0.273, "with_the_glass_edges_from": {"r2scan": {"electron_barrier_ev": -0.253, "hole_barrier_ev": 2.028}, "hse06": {"electron_barrier_ev": 0.053, "hole_barrier_ev": 2.527}, "dielectric_dependent_pbe0_at_rest": {"electron_barrier_ev": 0.332, "hole_barrier_ev": 2.79}}, "partly_crystallised_but_counted_with_the_rest": {"stacks": "0 of 10", "cells_of_the_glass": "0 of 6"}, "definitions": "The barrier for holes is the channel's valence edge less the insulator's, and that for electrons is the insulator's conduction edge less the channel's. By our own rule, the glass's valence edge passes over one filled level for every 20 anions, which in oxides usually puts it 0.2 to 0.7 eV under the highest, and with nitrogen can put it further. Its conduction edge passes over up to as many empty levels that are spread over fewer than ten atoms.", "run_times": ["r²SCAN and HSE06 on the channel's crystal in our DFT code (8 atoms): 26 s on 16 vCPUs (Intel Xeon).", "melt, quench and vibrations of the glass with PET-MAD, 6 runs (108 atoms): 2,252 to 3,412 s each on 4 vCPUs (AMD EPYC).", "r²SCAN relaxation of the glass in our DFT code, 6 runs (108 atoms): 176 to 829 s each on 16 vCPUs (AMD EPYC, Intel Xeon).", "levels of the glass in our DFT code, once with HSE06 and twice with dielectric-dependent PBE0, 6 runs (108 atoms): 204 to 554 s each on 16 vCPUs (AMD EPYC, Intel Xeon).", "melt and quench of the insulator on the channel with PET-MAD, 10 runs (210 atoms): 509 to 2,098 s each on 16 vCPUs (AMD EPYC, Intel Xeon).", "r²SCAN relaxation of the stack in our DFT code, 10 runs (210 atoms): 79 to 301 s each on 16 vCPUs (AMD EPYC, Intel Xeon)."]}